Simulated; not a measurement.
{"formula": "Ag6Mo10O33", "space_group": "P-1", "property": "point defect", "of": {"defect": "Ta on Mo's site", "site": ["Mo", "2i", 0.182, -0.0007, 0.6842]}, "method": {"name": "r²SCAN supercell at one k-point, searched from several starting structures in PBEsol, relaxed in VASP, given its energies by single points in our DFT code, corrected for its size, and set against HSE06's band edges", "program": "VASP 6.6.1 for the supercells' structures, with our DFT code for their energies, our DFT code for the band edges and the permittivity, and pydefect 0.10.1 for the correction", "known_error": "Twenty-four acceptors' levels were 0.26 eV from measured ones on average, and mostly too deep; formation energies were 0.5 eV off for Schottky and Frenkel pairs, nearly all in halides, and a like calculation of neutral oxygen vacancies was 0.8 eV off. All those tests but the oxygen vacancies' had VASP's energies for the supercells, and not our DFT code's. The cells weren't relaxed again in our DFT code, which would usually change the energies only slightly."}, "notes": ["Charges from +1 to −1 were calculated, in a supercell of 98 atoms whose images lie 9.5 Å apart. There, at one mean-value k-point, away from Γ, VASP relaxed eleven defect structures with PBEsol, and then, with r²SCAN, the best at each charge that the defect held. A relaxation stops, often at its first step in the second functional, once it is predicted to gain under 4 meV more in the first or 8 meV in the second, and that gain is counted. One that runs out of steps may have up to 50 meV left. The size correction (after Kumagai and Oba) uses a static permittivity of 12 to 30 by axis. Of three sites it is on the one that is lowest at a charge of −1, by 0.31 and 0.35 eV in PBEsol. Its other charges were started only there, and on another site its levels may differ. Of the five sites that Mo has, only three were calculated.", "Where Ta has a partly filled d or f shell, its levels are less sure, since r²SCAN misplaces such a shell.", "Only the nearest neighbours are listed, so longer bonds may be left out. In such a compound of Mo, HSE06's gap may be too wide as well as too narrow, and the levels' depths err with it. The edges' error also passes into the formation energies of charged states, and of those with a shallow or localised carrier.", "Spin–orbit coupling is left out, though it is strong in the 5d shell of Ta, so any level or spin that involves that shell is less sure.", "The remaining notes are on the crystal's structure and ground state.", "r²SCAN puts Cu's and Ag's filled d levels too high, so such a compound's gap is typically 0.8 to 1.5 eV too narrow, and can close."], "caution": "Some of these results are doubtful; see the notes after them.", "structure": {"cell": {"a": 7.527, "b": 8.18, "c": 11.269, "alpha": 83.68, "beta": 77.36, "gamma": 74.75}, "sites": [["Ag", "2i", 0.1606, 0.478, 0.2098], ["Ag", "2i", 0.347, 0.0146, 0.2474], ["Ag", "2i", 0.494, 0.4472, 0.7621], ["Mo", "2i", 0.0678, 0.7647, 0.5074], ["Mo", "2i", 0.1505, 0.2041, 0.97], ["Mo", "2i", 0.182, -0.0007, 0.6842], ["Mo", "2i", 0.2904, 0.797, 0.9836], ["Mo", "2i", 0.4348, 0.2281, 0.4922], ["O", "1a", 0, 0, 0], ["O", "2i", 0.0302, 0.0115, 0.3764], ["O", "2i", 0.0373, 0.6201, 0.6264], ["O", "2i", 0.0993, 0.1713, 0.7742], ["O", "2i", 0.1054, 0.6686, 0.0218], ["O", "2i", 0.1787, 0.2122, 0.1181], ["O", "2i", 0.1778, 0.6512, 0.3814], ["O", "2i", 0.1864, 0.1756, 0.5188], ["O", "2i", 0.215, 0.8273, 0.7879], ["O", "2i", 0.2574, 0.3539, 0.8887], ["O", "2i", 0.2937, 0.8242, 0.5303], ["O", "2i", 0.327, 0.8006, 0.1301], ["O", "2i", 0.3484, 0.0065, 0.9208], ["O", "2i", 0.3915, 0.3826, 0.5917], ["O", "2i", 0.4049, 0.3306, 0.3531], ["O", "2i", 0.4432, 0.0148, 0.6216], ["O", "2i", 0.4839, 0.6509, 0.9147]], "relaxed_in": "r²SCAN", "starting_structure": "a calculated one from the Materials Project"}, "values": {"host_band_gap_eV": 3.12, "stable_charges": [-1], "further_charges_may_be_stable": true, "transition_levels": [], "formation_energy_with_fermi_level_at_valence_band_top_eV": {"-1": 2.7}, "formation_energy_with_fermi_level_in_mid_gap_eV": 1.14, "growth_for_these_energies": {"chemical_potentials_from_elements_at_0_K_eV": {"Ta": -8.24, "Mo": -5.08}, "in_equilibrium_with": ["the phases into which the crystal would decompose, in its place", "elemental Ag", "solid MoO₃ from the Materials Project", "solid Ag₄Mo₅O₁₇ (structure by analogy)", "solid Ta₂Mo₂O₁₁ from the Materials Project"]}}, "ground_state": {"method": "r²SCAN", "program": "our DFT code", "energy_above_hull_meV_per_atom": 15, "magnetic_order": "none"}, "notes_on_the_results": {"notes": ["Aligned by the mean electrostatic potential, HSE06's valence-band top lies 0.76 eV below r²SCAN's, and its conduction-band bottom 0.36 eV above r²SCAN's, whose gap is 2.00 eV with the supercell's settings. Unless it is said below, a deep level stays put while those edges move, so its depth changes by that edge's shift.", "The formation energies and levels are from single points in our DFT code with r²SCAN, at the same k-point, on the structures that VASP relaxed: the perfect cell's and the defect's at charges of +1, 0 and −1, and also as the trapped hole distorts it. The elements' energies are our DFT code's too, as the chemical potentials are. The structures, the spins, the orbitals that decide which states count and the relaxation that follows a capture are VASP's. So are r²SCAN's own gap and band edges above, and the energy by which the perfect crystal traps a carrier, which therefore compares only roughly with the energies here.", "It isn't known whether the defect can turn positive.", "At a charge of −1, it has 4 O at 1.82 to 2.04 Å, where Mo had 4 O at 1.72 to 1.97 Å. At a charge of 0 the defect has the localised hole. 58% of its orbital is on one Ag. The Ag's 6 bonds to O, of 2.30 to 2.63 Å, change by between −0.18 and +0.34 Å. The Ag moves 0.42 Å relative to those neighbours.", "At a charge of +1 it or the atoms near it can rearrange, but the best such structure that was found misses being stable by 0.71 eV where it comes nearest: it has 6 O at 1.93 to 1.99 Å, where Mo had 4 O at 1.72 to 1.97 Å, and lies 0.4 Å off the site, and 2 O atoms have moved 0.6 to 0.8 Å off their sites, and two O have formed a bond of 1.51 Å.", "By these energies the crystal can't form from O₂ at 1000 K and 1 bar (−1.10 eV for O), so, of the growths that its competing phases allow, the one that needs the least of that gas is taken, whether or not it is the best. These energies put the crystal 15 meV per atom above its competing phases of other formulas, which is within the functional's error, so it is taken as level with them, which narrows the chemical potentials' range or fixes them.", "The following capture's numbers are only for information, and aren't settled, since the energy of one of its two charges isn't. At a charge of 0 the defect can capture an electron from the conduction-band bottom, which frees 2.31 eV. The atoms then move, by 5.1 amu^½ Å in mass-weighted distance, and give 0.58 eV to phonons, so the emission peaks at 1.73 eV. Of that relaxation, 0.21 eV is the correction for the cell's size, mostly for the ions' polarisation beyond it. The motion and its forces are only those within the cell. By the forces that set off that motion, the phonons' mean energy is 62 meV, and so the Huang–Rhys factor is 9.4. That makes the band 0.45 eV wide at half its height in the cold, and 0.49 eV at 300 K. The two states' parabolas cross 1.3 eV up, which is the classical barrier to capture without light. Any error in HSE06's gap passes into these energies.", "A hole traps itself beside it by 0.80 eV, and in the perfect crystal by 0.72 eV, both by VASP, so the defect hardly binds it, and the energy and levels at a charge of 0 aren't counted.", "These numbers aren't settled, and are only for information. With the Fermi level at the valence-band top, the formation energy came out at 2.61 eV at a charge of +1 and 1.90 eV at 0. A localised carrier's energy is from an orbital of the distorted cell without it, and moves with its band edge from r²SCAN to HSE06. Counted from the valence-band top, the runs put the level (0/−1) at 0.80 eV.", "With the Fermi level less than 0.42 eV below the conduction-band bottom its energy is below zero, so it would form until it had pushed the Fermi level back."]}, "run_times": {"this_property": ["Our DFT code, r²SCAN single point (49 atoms, 18 k-points): 11 s on 16 vCPUs (AMD EPYC).", "Our DFT code, HSE06 single point with band energies (49 atoms, 18 k-points, bands at 4 k-points): 8.1 min on 32 vCPUs (AMD EPYC).", "Our DFT code, r²SCAN single point with band energies (49 atoms, 32 k-points, bands at 4 k-points): 18 s on 16 vCPUs (AMD EPYC).", "Our DFT code, r²SCAN DFPT Γ-point phonons, permittivity and Born charges with their ground state (49 atoms, 32 k-points, further k-points of its own for the field's response): 8.8 min on 16 vCPUs (AMD EPYC).", "Our DFT code, r²SCAN DFPT Γ-point phonons with their ground state (49 atoms, 96 k-points): 34 min on 16 vCPUs (AMD EPYC).", "pydefect, finite-size charge corrections, 18 runs: 2 to 6 s each on 4 vCPUs, summing to 62 s.", "Our DFT code, r²SCAN single point, 5 runs (98 atoms, 1 k-point): from 86 s to 1.9 min (both of those: charged cell) on 4 vCPUs (Intel Xeon), summing to 8.0 min.", "Our DFT code, r²SCAN single point with band energies (49 atoms, 32 k-points, bands at 12 k-points): 83 s on 4 vCPUs (Intel Xeon).", "Its runs, timed or not, include those on the perfect crystal, and any on an element, but not those behind its hull of competing phases."]}}